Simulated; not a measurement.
{"material": "amorphous Mo₅₇W₄₃", "family": "amorphous metals", "design": {"base": "W", "second": "Mo", "second_percent": 57, "third": null, "third_percent": 0, "fourth": null, "fourth_percent": 0}, "nominal_atomic_percent": {"Mo": 57.0, "W": 43.0}, "method": "One cell of this glass, which learned potentials quenched from the melt and DFT then relaxed. One cell's values scatter about the glass's. So fast a quench leaves more disorder than a real glass has, and the composition may really crystallise or unmix. VASP then calculated the cells in r²SCAN at one k-point, without spin. A cell counts as relaxed if no force is over 0.15 eV/Å. For the moduli, our DFT code relaxed the atoms of this cell further, to a tolerance of 0.01 eV/Å, in r²SCAN at one k-point, at VASP's volume and with spin treated as in VASP. No atom moved by more than 0.06 Å. Our DFT code then relaxed the atoms again under each of six strains, at ±1%. A cell gives no moduli if an atom then moves by over 0.15 Å. One k-point is coarse for a metal, so a finer mesh could move the moduli either way. The moduli are Voigt's averages, an upper bound. Neighbours are counted within the mean of their solid-angle shells, and their means are over the atoms. The mean bond length averages each kind of bond's median. The formation energy is from the elements' crystals and molecules, whose runs had their own cutoff and k-meshes, with no correction.", "check_against_measurements": {"summary": "Against measurements on amorphous metals, this method's mean error, and its root-mean-square error in a change, were: density 3% high and 9% (31 cases); Young's modulus 9% low and 17% (58 cases, and 2 with no value). Over amorphous materials of all sorts, they were 1% high and 2% for 50 bond lengths, and 1% high and 13% for 53 coordination numbers. No formation energy or thermal conductivity was compared. Magnetisations were compared almost only for alloys rich in Fe, Co and Ni. The spins start parallel, so a dilute alloy can keep a moment here and really be no ferromagnet, as Co₄₅Y₅₅ did, with 0.12 T. Moduli for which DFT relaxed the atoms under strain, as here, weren't compared with measurements. In those that were, a learned potential proposed how the atoms shift, which relaxes them less fully, and so gives stiffer values. So this record's method is probably further below measured moduli, on average, than that comparison shows.", "properties": {"density": {"bar": "missed, with an error in a change of 9%, against a bar of 5.5% and 80% for predicting no change", "least_change_taken_as_resolved": "10%"}, "Young's modulus": {"bar": "unchecked", "least_change_taken_as_resolved": "22%"}}}, "atoms_in_the_cell": {"Mo": 57, "W": 43}, "density_g_per_cm3": 13.653, "youngs_modulus_gpa": 154.482, "mean_coordination": 13.04, "mean_bond_length_angstrom": 2.895, "formation_energy_ev_per_atom": 0.383, "bulk_modulus_gpa": 258.843, "shear_modulus_gpa": 55.151, "failures": [], "structure_from_the_learned_potential": {"cubic_cell_side_angstrom": 11.765, "positions_angstrom": {"Mo": [[8.887, 10.46, 4.996], [11.049, 4.1, 3.07], [5.606, 4.52, 8.811], [6.716, 11.222, 6.454], [11.376, 11.326, 4.455], [3.247, 3.368, 1.671], [1.767, 4.952, 2.945], [8.804, 7.711, 1.093], [1.432, 7.699, 7.25], [3.198, 6.036, 8.134], [7.815, 5.205, 10.407], [3.936, 8.529, 7.09], [1.551, 1.781, 6.986], [9.688, 4.993, 0.733], [11.159, 2.369, 5.203], [6.163, 1.538, 7.825], [10.433, 7.107, 10.727], [8.616, 9.815, 10.321], [2.575, 0.285, 1.525], [0.096, 6.381, 4.883], [9.485, 2.807, 10.33], [3.56, 10.042, 3.007], [8.198, 3.283, 8.142], [10.715, 6.937, 7.61], [9.177, 9.87, 7.576], [0.803, 9.829, 2.198], [6.894, 7.477, 11.015], [1.788, 3.304, 4.924], [5.363, 4.933, 0.155], [3.772, 1.891, 9.233], [6.763, 8.444, 6.115], [11.427, 0.165, 1.295], [11.51, 9.29, 9.105], [9.144, 7.522, 5.633], [5.087, 5.953, 6.237], [1.075, 7.902, 11.595], [11.594, 6.732, 1.747], [4.694, 8.042, 4.392], [4.175, 11.184, 8.201], [6.326, 10.39, 3.516], [2.418, 9.141, 9.397], [3.6, 3.656, 7.265], [10.785, 2.426, 7.926], [5.164, 9.396, 10.539], [7.313, 9.861, 0.841], [7.831, 3.073, 0.809], [6.658, 2.586, 10.338], [4.767, 1.987, 0.312], [8.808, 0.431, 0.034], [6.599, 9.899, 8.524], [3.309, 4.162, 10.534], [8.849, 1.423, 5.981], [4.332, 3.707, 4.572], [1.118, 3.322, 9.302], [7.105, 0.816, 1.95], [6.574, 1.245, 4.625], [1.093, 10.694, 11.286]], "W": [[2.663, 6.161, 5.35], [7.771, 5.755, 7.289], [4.075, 1.378, 6.093], [9.593, 1.291, 2.98], [11.281, 9.183, 6.159], [10.958, 11.749, 7.152], [4.427, 1.066, 3.201], [5.88, 7.146, 8.589], [4.043, 6.979, 10.478], [1.792, 10.631, 6.879], [1.056, 6.232, 9.58], [10.553, 9.55, 0.267], [1.859, 9.053, 4.848], [9.689, 4.505, 5.956], [6.221, 0.075, 10.53], [1.356, 0.281, 9.023], [9.281, 10.443, 2.491], [0.64, 4.598, 0.118], [10.791, 2.525, 0.664], [8.574, 7.618, 8.887], [10.728, 0.213, 10.127], [10.291, 4.917, 9.052], [7.226, 5.682, 1.743], [6.61, 3.519, 6.005], [2.03, 0.348, 4.406], [4.365, 10.602, 5.401], [7.024, 5.735, 4.559], [3.149, 9.194, 0.53], [1.666, 1.868, 11.42], [9.452, 6.06, 3.37], [10.76, 8.501, 3.543], [5.359, 7.927, 1.554], [0.689, 4.714, 7.033], [0.859, 2.078, 2.628], [5.936, 3.393, 2.627], [3.474, 11.535, 10.733], [4.582, 5.802, 2.984], [8.462, 3.478, 3.62], [7.678, 8.172, 3.433], [8.446, 0.607, 8.798], [5.045, 11.004, 1.132], [2.793, 6.069, 0.737], [2.315, 7.61, 2.788]]}}, "structure_relaxed_by_dft": {"cubic_cell_side_angstrom": 11.761, "positions_angstrom": {"Mo": [[8.906, 10.426, 4.979], [11.065, 4.12, 3.263], [5.651, 4.571, 8.917], [6.78, 11.278, 6.381], [11.372, 11.304, 4.44], [3.188, 3.334, 1.699], [1.739, 4.916, 2.951], [8.801, 7.674, 0.982], [1.439, 7.682, 7.23], [3.193, 5.945, 8.088], [7.922, 5.159, 10.502], [3.898, 8.563, 7.173], [1.593, 1.771, 6.991], [9.691, 5.055, 0.824], [11.214, 2.327, 5.283], [6.17, 1.556, 7.816], [10.448, 7.08, 10.692], [8.555, 9.759, 10.271], [2.536, 0.324, 1.471], [0.065, 6.464, 4.856], [9.698, 2.721, 10.466], [3.612, 10.048, 3.01], [8.239, 3.267, 8.215], [10.722, 6.925, 7.604], [9.106, 9.797, 7.529], [0.805, 10.018, 2.266], [6.729, 7.329, 10.962], [1.872, 3.236, 4.908], [5.333, 4.899, 0.159], [3.787, 1.895, 9.232], [6.749, 8.389, 6.102], [11.281, 0.231, 1.196], [11.511, 9.269, 9.075], [9.135, 7.514, 5.654], [5.066, 5.941, 6.2], [1.086, 7.911, 11.594], [11.622, 6.703, 1.76], [4.702, 8.018, 4.383], [4.157, 11.204, 8.209], [6.371, 10.412, 3.51], [2.379, 9.187, 9.421], [3.734, 3.623, 7.277], [10.818, 2.401, 7.982], [5.174, 9.418, 10.475], [7.292, 9.805, 0.755], [7.796, 3.065, 0.801], [6.688, 2.616, 10.332], [4.733, 2.038, 0.309], [8.775, 0.419, 0.034], [6.576, 9.985, 8.461], [3.28, 4.188, 10.575], [8.885, 1.4, 5.97], [4.347, 3.721, 4.557], [1.207, 3.402, 9.229], [7.093, 0.788, 1.92], [6.589, 1.31, 4.585], [1.058, 10.703, 11.246]], "W": [[2.63, 6.153, 5.309], [7.756, 5.725, 7.3], [4.134, 1.359, 6.088], [9.451, 1.211, 3.122], [11.261, 9.173, 6.152], [10.925, 11.719, 7.182], [4.415, 1.041, 3.213], [5.814, 7.235, 8.431], [3.993, 6.986, 10.47], [1.77, 10.608, 6.912], [1.071, 6.283, 9.538], [10.536, 9.478, 0.186], [1.882, 9.088, 4.842], [9.751, 4.483, 6.027], [6.271, 0.094, 10.512], [1.354, 0.369, 9.043], [9.262, 10.432, 2.416], [0.515, 4.682, 11.662], [10.697, 2.698, 1.053], [8.56, 7.535, 8.922], [10.636, 0.005, 9.966], [10.359, 4.862, 9.105], [7.174, 5.687, 1.741], [6.666, 3.543, 5.981], [2.067, 0.297, 4.482], [4.386, 10.569, 5.443], [7.017, 5.755, 4.554], [3.136, 9.206, 0.525], [1.514, 1.921, 11.404], [9.435, 6.107, 3.388], [10.757, 8.529, 3.456], [5.41, 7.952, 1.562], [0.683, 4.715, 6.921], [0.867, 1.852, 2.783], [5.933, 3.365, 2.624], [3.481, 11.562, 10.734], [4.56, 5.819, 2.941], [8.472, 3.515, 3.568], [7.71, 8.189, 3.386], [8.419, 0.605, 8.789], [5.047, 11.016, 1.111], [2.795, 6.024, 0.764], [2.307, 7.664, 2.758]]}}, "run_times": ["tight r²SCAN relaxation in our DFT code, 6 runs (100 atoms): 33 to 83 s each on 16 vCPUs (AMD EPYC, Intel Xeon).", "r²SCAN relaxations in our DFT code at a strain of each sign, 22 runs (100 atoms): 78 to 288 s each on 16 vCPUs (AMD EPYC, Intel Xeon)."]}